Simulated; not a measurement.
{"formula": "Cs3CaGe2Cl9", "space_group": "P-3m1", "property": "spin–orbit splittings at the band edges", "method": {"name": "r²SCAN with spin–orbit coupling", "program": "dft", "known_error": "In our tests on 11 semiconductors with no atom heavier than tellurium, r²SCAN's split-off energies were typically 5% under the measured ones (in Carrier and Wei, arXiv:cond-mat/0403409), while its gaps are usually too narrow, and its spin splittings have had only one test against measurement (Sakano et al., arXiv:1205.3005)."}, "notes": ["The bands, and so the gap, were made self-consistent with spin–orbit coupling, with no atom moved.", "The crystal has an inversion, which with time reversal keeps every level twofold, so no band's spins are split.", "The remaining notes are on the crystal's structure and ground state.", "The gap of a halide in r²SCAN+rVV10 is typically 25 to 35% too narrow, by our tests."], "values": {"r²SCAN_gap_without_the_coupling_eV": 2.81, "r²SCAN_gap_with_the_coupling_eV": 2.76, "valence_top_at": "Γ", "conduction_bottom_at": "Γ", "valence_spin_splitting_meV": 0, "valence_spin_splitting_coefficient_α_eV_Å": 0, "conduction_split_off_energy_eV": 0.19, "conduction_spin_splitting_meV": 0, "conduction_spin_splitting_coefficient_α_eV_Å": 0}, "structure": {"cell": {"a": 7.484, "c": 9.166}, "sites": [["Cs", "1a", 0, 0, 0], ["Cs", "2d", "1/3", "2/3", 0.3319], ["Ca", "1b", 0, 0, 0.5], ["Ge", "2d", "1/3", "2/3", 0.8378], ["Cl", "3e", 0.5, 0, 0], ["Cl", "6i", 0.1689, 0.8311, 0.6695]], "relaxed_in": "r²SCAN+rVV10", "starting_structure": "a calculated one from the Alexandria database"}, "ground_state": {"method": "r²SCAN+rVV10", "program": "dft", "energy_above_hull_meV_per_atom": 28, "magnetic_order": "none"}, "notes_on_the_results": {"notes": ["Without the coupling, the conduction edge at Γ has three levels within 207 meV. With it, the second pair of levels there lies 226 meV higher than the first, and the third 313 meV higher. That fits one threefold level which the crystal field has split, with a split-off energy of 189 meV, though the levels' orbitals weren't examined.", "Without the coupling, the valence edge isn't a threefold level that lies clear of the other bands, so it gets no split-off energy."]}, "run_times": {"this_property": ["r²SCAN single point, 2 runs (15 atoms): 10 s (18 k-points) and 22 s (100 k-points) on 4 vCPUs (Intel Xeon).", "r²SCAN single point with band energies, 2 runs (15 atoms, 18 k-points): 13 s (bands at 3 k-points) and 24 s (bands at 24 k-points) on 4 vCPUs (Intel Xeon).", "r²SCAN+SOC single point with band energies (15 atoms, 18 k-points, with a search for the band edges over many further k-points): 16 s on 16 vCPUs (Intel Xeon).", "Together these used 8.9 vCPU-minutes."]}}